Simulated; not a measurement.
{"formula": "SrMgO2", "space_group": "Pnma", "property": "Bader charges", "method": {"name": "r²SCAN, with Bader's analysis of the density", "program": "our DFT code", "known_error": "In our tests on over 100 crystals, our DFT code's and VASP's mean charges of an element differed by 0.01 e in the median, and by about 0.3 e at most, in perchlorates, where our DFT code's match a calculation with all the electrons."}, "notes": ["A Bader charge is not an oxidation state: in a salt it's usually smaller, and in an alloy it also counts how the atoms share the space.", "Our own script averages the atoms' charges, and gives any maximum of the density on a bond between two like atoms of a non-metal or metalloid to those atoms.", "The remaining notes are on the crystal's structure and ground state.", "The gap in r²SCAN is typically 20 to 30% too narrow, by our tests."], "caution": "The crystal's structure or ground state is in some doubt; see the notes after the results.", "values": {"mean_charges_e": {"Sr": 1.55, "Mg": 1.72, "O": -1.63}, "mean_basin_volumes_Å3": {"Sr": 16.1, "Mg": 5.1, "O": 17.0}}, "structure": {"cell": {"a": 5.828, "b": 3.35, "c": 11.313}, "sites": [["Sr", "4c", 0.1723, 0.25, 0.1309], ["Mg", "4c", 0.3152, 0.25, 0.8685], ["O", "4c", 0.0712, 0.25, 0.7435], ["O", "4c", 0.25, 0.25, 0.4585]], "relaxed_in": "r²SCAN", "starting_structure": "a calculated one from the Open Quantum Materials Database"}, "ground_state": {"method": "r²SCAN", "program": "our DFT code", "energy_above_hull_meV_per_atom": 104, "magnetic_order": "none"}, "notes_on_the_results": {"notes": ["The remaining notes are on the crystal's structure and ground state.", "Started from a learned potential's guess instead, DFT relaxes the crystal into another form, with space group Pnma and 13.22 Å³ per atom, which is 17 meV per atom lower, and which the energy above the hull doesn't count."]}, "run_times": {"this_property": ["Our DFT code, r²SCAN single point with Bader charges (16 atoms, 180 k-points): 30 s on 4 vCPUs (Intel Xeon)."]}}